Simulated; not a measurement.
{"formula": "ErBiSe3", "space_group": "P2_1/m", "property": "band gap's change with temperature", "method": {"name": "the non-adiabatic theory of Allen, Heine and Cardona, with r²SCAN's electrons and harmonic phonons from displaced atoms in a supercell", "program": "VASP 6.6.1, with our DFT code for the Born charges and the electronic permittivity; UPET 0.3.1 for the learned potentials; phonopy 4.13.0 to test the phonons; and our own scripts for the force constants, the longest polar waves and Fröhlich's estimate (and our DFT code for the ground state's spin–orbit coupling)", "known_error": "In our tests on tetrahedral group IV, III–V and II–VI semiconductors, 12 slopes near 300 K were typically 12% off measurement, mostly too gentle, and 15 zero-point shifts 40% off (most against the values in Miglio et al., arXiv:2011.12765), mostly too large in size, but other crystals may err far more: in LiH the method missed nearly all of the gap's measured fall from 0 to 300 K."}, "notes": ["Each shift, and each change of the cell, is from the static crystal, whose atoms are at rest. A band edge's shift is positive upward in energy. The edges' wave vectors are the ground state's, and a real or warm crystal may order its valleys otherwise. Excitons, spin–orbit coupling and the phonons' anharmonicity are left out.", "The phonons were calculated in one supercell, of 120 atoms and with one wave vector for its electrons, and interpolated to a mesh of 10×18×8, with a correction for longer polar waves.", "A broadening of the levels by 20 meV leaves the polar phonons' part of the slope unsure by about 20%, and usually too steep.", "With Bi, spin–orbit coupling can change an edge and its shift.", "Those runs hold the 4f electrons of Er in the core.", "The vibrations are calculated without rVV10, in the cell that was relaxed with it.", "Fröhlich's binding, αħω, is what the field of the polar phonons alone would give a carrier at its band edge, and is only for comparison. Its mass is the square of the mean of √m over directions and over the edge's bands, a polar phonon's energy from the edge.", "A band edge's k is in the reciprocal vectors of the cell that is given.", "The remaining notes are on the crystal's structure and ground state.", "Er is calculated as trivalent, with its 4f electrons held in the core, so their moment and levels are left out. Its PAW file is pslibrary's, regenerated with an added f projector that was set by agreement with VASP.", "Without spin–orbit coupling, the gap in r²SCAN+rVV10 of a compound of Pb, Bi or Po can be far wider than the real one, as it is in PbTe and Bi₂Te₃.", "With spin–orbit coupling a gap in r²SCAN+rVV10 is usually too narrow, so it needn't be nearer the real one than the gap without."], "caution": "Some of these results are doubtful; see the notes after them.", "structure": {"cell": {"a": 7.019, "b": 4.086, "c": 10.405, "beta": 100.71}, "sites": [["Er", "2e", 0.2353, 0.25, 0.4805], ["Bi", "2e", 0.3499, 0.25, 0.8547], ["Se", "2e", 0.5548, 0.25, 0.3547], ["Se", "2e", 0.752, 0.25, -0.0148], ["Se", "2e", 0.9728, 0.25, 0.6614]], "relaxed_in": "r²SCAN+rVV10", "starting_structure": "a calculated one from the Alexandria database"}, "values": {"slope_at_300_K_meV_per_K": null, "zero_point_shift_meV": null, "shift_at_300_K_meV": null, "change_from_0_to_300_K_meV": null, "band_gap_at_300_K_in_r²SCAN+rVV10_eV": null, "by_vibrations_at_a_fixed_lattice": {"slope_at_300_K_meV_per_K": -0.31, "zero_point_shift_meV": -86, "shift_at_300_K_meV": -152}, "valence_edge_at_a_fixed_lattice": {"at": "a point near k = (0.08, 0.04, 0.47)", "slope_at_300_K_meV_per_K": 0.15, "zero_point_shift_meV": 46, "shift_at_300_K_meV": 77}, "conduction_edge_at_a_fixed_lattice": {"at": "a point near k = (0.16, 0, −0.08)", "slope_at_300_K_meV_per_K": -0.16, "zero_point_shift_meV": -40, "shift_at_300_K_meV": -75}, "frohlich_coupling": {"hole": 1.7, "electron": 1.8}, "frohlich_binding_meV": {"hole": 34, "electron": 35}, "frohlich_mass_m_e": {"hole": 0.74, "electron": 0.79}, "mean_electronic_permittivity": 8.9, "mean_static_permittivity": 27.8, "mean_polar_phonon_meV": 20, "mean_phonon_meV": 14, "rms_displacement_along_one_axis_pm": {"Se": {"0 K": 4.5, "300 K": 11.3}, "Er": {"0 K": 3.7, "300 K": 10.6}, "Bi": {"0 K": 3.8, "300 K": 12.5}}}, "ground_state": {"method": "r²SCAN+rVV10", "program": "Our DFT code, and our DFT code for spin–orbit coupling", "energy_above_hull_meV_per_atom": 35, "band_gap_eV": 1.59, "band_gap_with_spin_orbit_eV": 0.81, "magnetic_order_without_4f_moments": "none"}, "notes_on_the_results": {"notes": ["The thermal expansion is left out, since in the learned potential PET-OMat, which relaxes the structure in place of DFT, some modes change so steeply with strain that the approximation fails by 300 K, as it does near a soft mode or in a very anharmonic crystal.", "Taken at face value it gives a mean linear coefficient of 15.4 × 10⁻⁶/K.", "Without the expansion there are no totals, and the values at a fixed lattice aren't those of a real crystal.", "Halving that mesh moves the shifts at 0 and 300 K by 5 and 4 meV, and the slope by 0.04 meV/K.", "The valence edge's shift was taken 0.10 Å⁻¹ from it, at the nearest point that the sums' meshes hold, which makes it less sure.", "The conduction edge's shift was taken 0.07 Å⁻¹ from it, at the nearest point that the sums' meshes hold, which makes it less sure.", "In a first supercell, of 80 atoms, a phonon branch came out imaginary or nearly so between the calculated wave vectors, so the run was repeated in one of 120 atoms, whose result this is.", "In the first supercell the gap's shifts at a fixed lattice, at 0 and 300 K, were −85 and −151 meV, with a slope of −0.305 meV/K, and may be far off.", "In VASP's runs for the vibrations, the gap between the wave vectors of the ground state's edges is 1.62 eV before any shift.", "The remaining notes are on the crystal's structure and ground state.", "The earlier builds can't add it with PAW files that hold 4f electrons in the core. The two runs' gaps are 0.79 eV with the coupling and 1.57 eV without it, and the gap that is given adds that change to the ground state's own."]}, "run_times": {"this_property": ["Our DFT code, r²SCAN single point (10 atoms, 48 k-points): 12 s on 4 vCPUs (Intel Xeon).", "Our DFT code, r²SCAN DFPT permittivity and Born charges with their ground state (10 atoms, 48 k-points, 576-point k-mesh for the field's response in a reduced basis): 3.0 min on 16 vCPUs (AMD EPYC).", "The learned potential PET-OMat, relaxation, and quasi-harmonic phonons in supercells (10-atom unit cell): 1.8 min on 4 vCPUs (AMD EPYC).", "Our DFT code, r²SCAN+rVV10 single point with band energies, 2 runs (10 atoms, 36 k-points, bands at 1 k-point): 11 to 12 s each on 4 vCPUs (Intel Xeon)."]}}